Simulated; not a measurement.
{"formula": "ScInSe2", "space_group": "R3m", "property": "point defect", "of": {"defect": "Sn on In's site"}, "method": {"name": "r²SCAN+rVV10 supercell at one k-point, searched from several starting structures in PBEsol, corrected for its size, and set against HSE06's band edges", "program": "VASP 6.6.1, with our DFT code for the band edges and the permittivity, and pydefect 0.10.1 for the correction", "known_error": "Twenty donors' levels were 0.15 eV from measured ones on average, but the seven deeper than 0.1 eV were 0.4 off and the worst 1.4; formation energies were 0.5 eV off for Schottky and Frenkel pairs, nearly all in halides, and a like calculation of neutral oxygen vacancies was 0.8 eV off; those tests had no host whose gap r²SCAN closes."}, "caution": "Some of these results are doubtful; see the notes after them.", "values": {"host_band_gap_eV": 0.4, "stable_charges": [0, -1], "transition_levels": [{"charges": "0/-1", "above_valence_band_eV": 0.0, "below_conduction_band_eV": 0.39, "kind": "shallow acceptor"}], "formation_energy_with_fermi_level_at_valence_band_top_eV": {"+1": 1.0, "0": 0.83, "-1": 0.83}, "formation_energy_with_fermi_level_in_mid_gap_eV": 0.63, "growth_for_these_energies": {"favours_the_defect": "most", "chemical_potentials_from_elements_at_0_K_eV": {"Sn": -0.15, "In": 0.0}, "in_equilibrium_with": ["the phases into which the crystal would decompose, in its place", "elemental In", "solid InSe from the Materials Project", "solid In₄SnSe₄ from the Materials Project"]}}, "structure": {"cell": {"a": 3.869, "c": 23.192}, "sites": [["Sc", "3a", 0, 0, 0], ["In", "3a", 0, 0, 0.168], ["Se", "3a", 0, 0, 0.3999], ["Se", "3a", 0, 0, 0.6007]], "relaxed_in": "r²SCAN+rVV10", "starting_structure": "a calculated one from the Alexandria database"}, "ground_state": {"method": "r²SCAN+rVV10", "program": "our DFT code", "energy_above_hull_meV_per_atom": 46, "magnetic_order": "none"}, "notes_on_the_results": {"notes": ["Charges from +1 to −1 were calculated, in a supercell of 48 atoms whose images lie 11.2 Å apart. There, at one mean-value k-point, away from Γ, VASP relaxed eleven defect structures with PBEsol, and then, with r²SCAN+rVV10, the best at each charge that the defect held. A relaxation stops, often at its first step in the second functional, once it is predicted to gain under 4 meV more in the first or 8 meV in the second, and that gain is counted. One that runs out of steps may have up to 50 meV left. The size correction (after Kumagai and Oba) uses a static permittivity of 31 to 83 by axis. That permittivity may not be converged.", "Aligned by the mean electrostatic potential, HSE06's valence-band top lies 0.08 eV below r²SCAN+rVV10's, and its conduction-band bottom 0.24 eV above r²SCAN+rVV10's, whose gap is 0.08 eV with the supercell's settings. Unless it is said below, a deep level stays put while those edges move, so its depth changes by that edge's shift.", "The level (0/−1) is shallow: no deeper state of its hole was found by a search that began in PBEsol, and a hydrogen-like model with a calculated band mass of 0.23 free-electron masses binds it by under 0.01 eV. No positive state was found to be stable in the gap (though the crossing (+1/−1) lies only 0.09 eV inside the valence band).", "At a charge of −1, it has 4 Se at 2.99 Å, 4 In at 3.40 to 3.93 Å and 1 Sc at 4.00 Å, where In had 6 Se at 3.21 to 3.24 Å, 6 In at 3.87 Å and 1 Sc at 3.90 Å (of which 2 In are now 4.32 to 4.36 Å away and 2 Se are now 4.06 Å away), and lies 1.0 Å off the site.", "At a charge of +1 it or the atoms near it can rearrange, but the best such structure that was found misses being stable by 0.17 eV where it comes nearest: it has 3 Se at 2.79 Å, 1 Sc at 3.43 Å and 6 In at 4.00 Å, where In had 6 Se at 3.21 to 3.24 Å, 6 In at 3.87 Å and 1 Sc at 3.90 Å (of which 3 Se are now 3.60 Å away), and lies 0.6 Å off the site.", "These energies put the crystal 46 meV per atom above its competing phases of other formulas, so it is taken as level with them, which narrows the chemical potentials' range or fixes them.", "With so narrow a gap in r²SCAN the bands are far from parabolic, so the band mass is rough, and so is a shallow level's depth. Only the nearest neighbours are listed, so longer bonds may be left out.", "The remaining notes are on the crystal's structure and ground state.", "Another structure of this formula, one built by analogy with a form of TlScSe₂, in space group R-3m, lies 10 meV per atom below the crystal.", "In r²SCAN+rVV10, a gap as narrow as this crystal's is often half the real one, or less."]}, "run_times": {"this_property": ["Our DFT code, r²SCAN single point, 3 runs (4 atoms): from 7 s (100 k-points) to 36 s (2,646 k-points) on 4 vCPUs (AMD EPYC), summing to 52 s.", "Our DFT code, r²SCAN single point with band energies, 3 runs (4 atoms, 256 k-points): from 11 s (bands at 19 k-points) to 20 s (bands at 151 k-points) on 4 vCPUs (AMD EPYC), summing to 43 s.", "Our DFT code, HSE06 single point with band energies (4 atoms, 196 k-points, bands at 2 k-points): 53 s on 16 vCPUs (AMD EPYC).", "Our DFT code, r²SCAN single point with band energies (4 atoms, 256 k-points, bands at 4 k-points): 7 s on 4 vCPUs (AMD EPYC).", "Our DFT code, r²SCAN DFPT Γ-point phonons, permittivity and Born charges with their ground state (4 atoms, 256 k-points, 500-point k-mesh for the density and further k-points of its own for the field's response): 35 s on 16 vCPUs (AMD EPYC).", "Our DFT code, r²SCAN DFPT Γ-point phonons with their ground state (4 atoms, 1,323 k-points): 27 s on 16 vCPUs (AMD EPYC).", "pydefect, finite-size charge corrections, 10 runs: 2 to 3 s each on 4 vCPUs, summing to 23 s.", "Its runs, timed or not, include those on the perfect crystal, and any on an element, but not those behind its hull of competing phases."]}}